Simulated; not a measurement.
{"formula": "La3Pd4Ge2Si2", "space_group": "Immm", "property": "orbital make-up of the electronic states", "method": {"name": "r²SCAN, with Löwdin's projections of the states", "program": "our DFT code", "known_error": "In our tests on 61 crystals, our DFT code and VASP agreed within 0.05 eV on a centre and 1 point on a share nine times in ten, but another choice of orbitals often changes a share by 10 to 60% of itself, and typically moves a centre by 0.1 eV, or by 0.3 for an early metal's d and 0.7 for a metal's p."}, "notes": ["Our DFT code projects the states on free atoms' orbitals, made orthogonal by Löwdin's method, and our own script averages over energy, so counts and shares are approximate.", "A shell's centre is the mean energy of the middle 80% of its filled states, over all its element's atoms, and its marks are the means around their 10% and 90% points. Its count includes its share of the bonds, so a formally empty shell has one too.", "Energies are from the Fermi level, and states are counted down to −12 eV, or −17 for La 5d, Ge 4s, Ge 4p and Si 3p. A shell may have gaps between its marks, so its centre is a mean and needn't be a level. Weight in a distant band can pull a mark far out, and the centre too.", "Densities of states are of both spins, and are converged to about 5%, except beside narrow peaks and in dips. Those at the Fermi level are averaged over about 0.1 eV, so beside a steep edge they take in its tail.", "The rest of the states lies in shells that aren't named, such as most elements' outer s, or in no orbital, as between the atoms. Most metals' empty p shells aren't projected on, so their neighbours' counts and shares take in part of that weight.", "The d shell of La is wide enough to take in part of the neighbours' states, so its weight in the filled states and at the Fermi level can be too high.", "The f shell of La is empty in the free atom, so its count is mixed in from other states, and its weight in the filled states and at the Fermi level depends much on the projection."], "structure": {"cell": {"a": 4.294, "b": 4.328, "c": 24.888}, "sites": [["La", "2a", 0, 0, 0], ["La", "4j", 0.5, 0, 0.3528], ["Pd", "4i", 0, 0, 0.2486], ["Pd", "4j", 0.5, 0, 0.0943], ["Ge", "4j", 0.5, 0, 0.1959], ["Si", "4i", 0, 0, 0.4516]], "relaxed_in": "r²SCAN", "starting_structure": "a calculated one from the Open Quantum Materials Database"}, "values": {"filled_shells": {"La 5d": {"electrons_per_atom": 2.0, "centre_eV": -2.36, "lower_mark_eV": -7.0, "upper_mark_eV": -0.2}, "La 4f": {"electrons_per_atom": 0.2, "centre_eV": -1.84, "lower_mark_eV": -4.8, "upper_mark_eV": -0.2}, "Pd 4d": {"electrons_per_atom": 9.2, "centre_eV": -3.49, "lower_mark_eV": -4.8, "upper_mark_eV": -2.0}, "Ge 4s": {"electrons_per_atom": 1.4, "centre_eV": -8.94, "lower_mark_eV": -9.8, "upper_mark_eV": -3.6}, "Ge 4p": {"electrons_per_atom": 2.9, "centre_eV": -3.03, "lower_mark_eV": -5.1, "upper_mark_eV": -0.4}, "Si 3p": {"electrons_per_atom": 3.0, "centre_eV": -2.44, "lower_mark_eV": -5.5, "upper_mark_eV": -0.4}}, "states_at_the_fermi_level_per_eV_per_atom": 0.67, "mean_states_per_eV_per_atom_in_ranges_from_the_fermi_level": {"−1.5 to 0 eV": 0.61, "−0.3 to 0 eV": 0.74, "0 to 0.3 eV": 0.6, "0 to 1.5 eV": 0.48}, "shares_at_the_fermi_level_percent": {"La 5d": 37, "Pd 4d": 17, "Ge 4p": 17, "Si 3p": 16, "La 4f": 4, "Ge 4s": 1, "the rest": 8}, "states_at_the_fermi_level_per_eV_per_atom_of_its_element": {"La 5d": 0.91, "La 4f": 0.089, "Pd 4d": 0.31, "Ge 4s": 0.032, "Ge 4p": 0.62, "Si 3p": 0.59}}, "ground_state": {"method": "r²SCAN", "program": "our DFT code", "energy_above_hull_meV_per_atom": 35, "magnetic_order": "none"}, "notes_on_the_results": {"notes": ["Within 1.5 eV of the Fermi level the density of states, per eV and atom and averaged over about 0.1 eV, is highest (0.74) at −0.20 eV. Within 1.5 eV of the Fermi level it is lowest (0.35) at +1.15 eV."]}, "run_times": {"this_property": ["Our DFT code, r²SCAN single point with density of states (11 atoms, 9×9×9 k-mesh, 16×16×16 k-mesh for the density of states): 85 s on 16 vCPUs (AMD EPYC)."]}}